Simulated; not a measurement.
{"formula": "KCl", "space_group": "Fm-3m", "property": "the elastic constants, and the bulk, shear and Young's moduli", "method": {"name": "small strains, starting from the crystal as relaxed in SCAN", "program": "VASP 6.6.1", "run_in": "SCAN", "as_run": ["VASP strained the relaxed crystal, in SCAN."], "in_general": "The cell is strained slightly along each independent direction, its atoms are relaxed, and the elastic constants are read from the stresses, in the ground state's own method and magnetic order. The moduli are Hill's means for a dense polycrystal at 0 K. They say how a perfect crystal gives at first, and nothing of when it yields or breaks. Our DFT code, VASP or ABINIT gives the forces and stresses, and our own scripts fit the constants to them. Outside our DFT code they also relax the atoms, and they correct VASP's stress for its cutoff."}, "notes": ["VASP strained the relaxed crystal, in SCAN."], "caution": "Some of these results are doubtful; see the notes after them.", "values": {"bulk_modulus_in_GPa": 21, "shear_modulus_in_GPa": 11, "Young's_modulus_in_GPa": 29}, "structure": {"cell": {"a": 6.246}, "sites": [["K", "4a", 0, 0, 0], ["Cl", "4b", 0.5, 0.5, 0.5]], "relaxed_in": "SCAN", "starting_structure": "a measured one from the Crystallography Open Database"}, "notes_on_the_results": {"notes": ["Elastic constants in GPa (atoms relaxed under strains of about 1%): C₁₁ = 51.6, C₁₂ = 6.4, C₄₄ = 7.0.", "A polycrystal, by Hill's mean: bulk modulus 21.5 GPa, shear modulus 11.5 GPa, Young's modulus 29.2 GPa, Poisson's ratio 0.27. The crystal is so anisotropic that the mean is only a rough guide, since Reuss's and Voigt's bounds put the shear modulus between 9.7 and 13.3 GPa."]}, "run_times": {"this_calculation": ["The learned potential PET-OMat, finite-difference Hessian to precondition DFT's relaxation, 2 runs (2 atoms): 1 s each on 4 vCPUs (Intel Xeon).", "VASP, SCAN relaxation in a fixed cell for the elastic constants, 2 runs (2 atoms, 7×7×7 k-mesh, 1 step): 29 to 31 s each on 4 vCPUs (Intel Xeon).", "Together these used 4.1 vCPU-minutes."]}}